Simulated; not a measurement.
{"formula": "LaHf2Ni9", "space_group": "R-3m", "property": "orbital make-up of the electronic states", "method": {"name": "r²SCAN, with Löwdin's projections of the states", "program": "our DFT code", "known_error": "In our tests on 61 crystals, our DFT code and VASP agreed within 0.05 eV on a centre and 1 point on a share nine times in ten, but another choice of orbitals often changes a share by 10 to 60% of itself, and typically moves a centre by 0.1 eV, or by 0.3 for an early metal's d and 0.7 for a metal's p."}, "notes": ["Our DFT code projects the states on free atoms' orbitals, made orthogonal by Löwdin's method, and our own script averages over energy, so counts and shares are approximate.", "A shell's centre is the mean energy of the middle 80% of its filled states, over all its element's atoms, and its marks are the means around their 10% and 90% points. Its count includes its share of the bonds, so a formally empty shell has one too.", "Energies are from the Fermi level, and states are counted down to −12 eV, or −17 for La 5d and Hf 5d. A shell may have gaps between its marks, so its centre is a mean and needn't be a level. Weight in a distant band can pull a mark far out, and the centre too.", "Densities of states are of both spins, and are converged to about 5%, except beside narrow peaks and in dips. Those at the Fermi level are averaged over about 0.1 eV, so beside a steep edge they take in its tail.", "The rest of the states lies in shells that aren't named, such as most elements' outer s, or in no orbital, as between the atoms. Most metals' empty p shells aren't projected on, so their neighbours' counts and shares take in part of that weight.", "The d shell of La is wide enough to take in part of the neighbours' states, so its weight in the filled states and at the Fermi level can be too high.", "The f shell of La is empty in the free atom, so its count is mixed in from other states, and its weight in the filled states and at the Fermi level depends much on the projection.", "These states are calculated without spin–orbit coupling, which would split Hf 5d."], "caution": "The crystal's structure or ground state is in some doubt; see the notes after the results.", "values": {"filled_shells": {"La 5d": {"electrons_per_atom": 2.7, "centre_eV": -2.85, "lower_mark_eV": -5.0, "upper_mark_eV": -0.6}, "La 4f": {"electrons_per_atom": 0.3, "centre_eV": -1.82, "lower_mark_eV": -3.5, "upper_mark_eV": -0.4}, "Hf 5d": {"electrons_per_atom": 3.1, "centre_eV": -2.92, "lower_mark_eV": -5.0, "upper_mark_eV": -0.8}, "Ni 3d": {"electrons_per_atom": 8.8, "centre_eV": -1.98, "lower_mark_eV": -3.5, "upper_mark_eV": -0.6}}, "states_at_the_fermi_level_per_eV_per_atom": 0.75, "mean_states_per_eV_per_atom_in_ranges_from_the_fermi_level": {"−1.5 to 0 eV": 1.87, "−0.3 to 0 eV": 1.14, "0 to 0.3 eV": 0.44, "0 to 1.5 eV": 0.74}, "shares_at_the_fermi_level_percent": {"Ni 3d": 73, "Hf 5d": 10, "La 5d": 3, "La 4f": 1, "the rest": 13}, "states_at_the_fermi_level_per_eV_per_atom_of_its_element": {"La 5d": 0.3, "La 4f": 0.059, "Hf 5d": 0.45, "Ni 3d": 0.73}}, "structure": {"cell": {"a": 4.884, "c": 23.662}, "sites": [["La", "3a", 0, 0, 0], ["Hf", "6c", 0, 0, 0.1416], ["Ni", "3b", 0, 0, 0.5], ["Ni", "6c", 0, 0, 0.3334], ["Ni", "18h", 0.164, 0.836, 0.2461]], "relaxed_in": "r²SCAN", "starting_structure": "a calculated one from the Alexandria database"}, "ground_state": {"method": "r²SCAN", "program": "our DFT code", "energy_above_hull_meV_per_atom": 54, "magnetic_order": "ferromagnetic", "kind_of_order_is_decided_in_this_method": false}, "notes_on_the_results": {"notes": ["Within 1.5 eV of the Fermi level the density of states, per eV and atom and averaged over about 0.1 eV, is highest (2.62) at −1.25 eV. Within 1.5 eV of the Fermi level it is lowest (0.35) at +0.20 eV.", "The remaining notes are on the crystal's structure and ground state.", "The magnetic order is undecided, since the lowest states are too close to rank with confidence. DFT often gives a metal weak moments that the real one lacks, so this one's may not be real."]}, "run_times": {"this_property": ["Our DFT code, r²SCAN single point with density of states (12 atoms, 9×9×9 k-mesh, 16×16×16 k-mesh for the density of states, spin-polarised): 1.9 min on 16 vCPUs (AMD EPYC)."]}}